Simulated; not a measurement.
{"formula": "BaGa2Se4", "space_group": "I422", "property": "spin–orbit splittings at the band edges", "method": {"name": "r²SCAN with spin–orbit coupling", "program": "dft", "known_error": "In our tests on 11 semiconductors with no atom heavier than tellurium, r²SCAN's split-off energies were typically 5% under the measured ones (in Carrier and Wei, arXiv:cond-mat/0403409), while its gaps are usually too narrow, and its spin splittings have had only one test against measurement (Sakano et al., arXiv:1205.3005)."}, "notes": ["The bands, and so the gap, were made self-consistent with spin–orbit coupling, with no atom moved.", "Coordinates of k are in the reciprocal axes of the conventional cell.", "The remaining notes are on the crystal's structure and ground state.", "The gap in r²SCAN+rVV10 is typically 20 to 30% too narrow, by our tests."], "structure": {"cell": {"a": 7.995, "c": 6.242}, "sites": [["Ba", "2a", 0, 0, 0], ["Ga", "4c", 0, 0.5, 0], ["Se", "8j", 0.1636, 0.6636, 0.25]], "relaxed_in": "r²SCAN+rVV10", "starting_structure": "a calculated one from the Open Quantum Materials Database"}, "values": {"r²SCAN_gap_without_the_coupling_eV": 2.28, "r²SCAN_gap_with_the_coupling_eV": 2.14, "valence_top_at": "Γ", "conduction_bottom_at": "zone-boundary point k = (1, 0, 0)", "valence_split_off_energy_eV": 0.38, "valence_spin_splitting_meV": 0, "valence_spin_splitting_coefficient_α_eV_Å": "under 0.05", "conduction_spin_splitting_meV": 0, "conduction_spin_splitting_coefficient_α_eV_Å": "under 0.05"}, "ground_state": {"method": "r²SCAN+rVV10", "program": "dft", "energy_above_hull_meV_per_atom": 8, "magnetic_order": "none"}, "notes_on_the_results": {"notes": ["Without the coupling, the valence edge at Γ has three levels within 96 meV. With it, the second pair of levels there lies 84 meV lower than the first, and the third 434 meV lower. That fits one threefold level which the crystal field has split, with a split-off energy of 383 meV, though the levels' orbitals weren't examined.", "Without the coupling, the conduction edge isn't a threefold level that lies clear of the other bands, so it gets no split-off energy.", "Spins at the valence edge: the band's two branches lie within 1 meV of each other. Near Γ they have no splitting that is linear in k, or one with a coefficient under 0.05 eV Å. The fit gives about 0.036, which is too small to be resolved here.", "Spins at the conduction edge: the band's two branches lie within 1 meV of each other. Near the zone-boundary point k = (1, 0, 0) they have no splitting that is linear in k, or one with a coefficient under 0.05 eV Å. The fit gives about 0.016, which is too small to be resolved here.", "The remaining notes are on the crystal's structure and ground state.", "The crystal lies 8 meV per atom above another structure of this formula, one from the Materials Project in space group Cccm."]}, "run_times": {"this_property": ["r²SCAN single point, 2 runs (7 atoms): 7 s (45 k-points) and 11 s (192 k-points) on 4 vCPUs (AMD EPYC).", "r²SCAN single point with band energies, 3 runs (7 atoms, 45 k-points): from 8 s (bands at 7 k-points) to 13 s (bands at 36 k-points) on 4 vCPUs (AMD EPYC), summing to 30 s.", "r²SCAN+SOC single point with band energies (7 atoms, 45 k-points, with a search for the band edges over many further k-points): 29 s on 16 vCPUs (AMD EPYC).", "Together these used 11 vCPU-minutes."]}}